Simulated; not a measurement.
{"formula": "GaN", "space_group": "P6_3mc", "property": "a dopant's or impurity's charge states, levels and formation energy", "of": {"defect": "Ni on Ga's site"}, "series": ["Guests on Ga's site in GaN (P6_3mc)", "Ni on Ga's site in different crystals"], "results": {"r²SCAN": {"method": {"name": "r²SCAN supercell at one k-point, searched from several starting structures in PBEsol, corrected for its size, and set against HSE06's band edges", "program": "VASP 6.6.1 for the supercells and the alignment of the band edges, and our DFT code for the host's permittivities, gap in HSE06 and competing phases, with our own scripts for the search, the relaxations and the size correction", "known_error": "As it's run here, against 45 measured levels of 3d metals on a site (19 in Si or Ge), this method was 0.21 eV off on average, or 17% of the gap (101% at worst), and mostly too high, where guessing mid-gap is 24% off. Any that it didn't find in the gap (8) count as at its edge. That missed our pass mark, since it often mistook the change from one guest to another. As it's run here, 30 levels of 3d metals were 0.19 eV from measured ones on average, or 22% of their mean depth, and mostly too high. Any that it didn't find in the gap (1) count as at its edge. The tests of the method as it's run here weren't blind: the calculation, and our rules for which values count, were refined after results on those cases had been seen, though nothing was fitted to them. With earlier builds and no larger supercell, a blind test passed our mark on 28 levels of Ti to Cu, nearly all in tetrahedral semiconductors, whose depths were 0.18 eV from measured ones on average (21% of the mean depth), though both in gaps of over 3.5 eV were 0.8 eV too high. Formation energies were checked only for 8 interstitial 3d metals in Si, and were 0.43 eV (16%) from measured ones on average, and mostly too low.", "formation_energies": "They are VASP's, all lowered by 0.03 eV, which is our DFT code's difference from it on single points at a charge of 0, each with its own elements. That is because VASP's PAW files here are lighter."}, "values": {"host_band_gap_in_HSE06_eV": 3.21, "stable_charges": [0, -1], "further_charges_may_be_stable": true, "transition_levels": [{"charges": "0/-1", "above_valence_band_eV": 2.12, "below_conduction_band_eV": 1.09}], "formation_energy_with_fermi_level_at_valence_band_top_eV": {"0": 3.25, "-1": 5.37, "-2": 9.55}, "formation_energy_with_fermi_level_in_mid_gap_eV": 3.25, "growth_for_these_energies": {"favours_the_defect": "most", "chemical_potentials_from_elements_at_0_K_eV": {"Ni": -0.66, "Ga": -0.27}, "in_equilibrium_with": ["N₂ gas at 1000 K and 1 bar", "solid Ni₂Ga₃ from the Materials Project"]}, "unpaired_electrons": {"0": 3, "-1": 2}}, "bader_charges": {"method": "Bader's partition of r²SCAN's density in our DFT code, on VASP's structures and spins, in units of e. They are usually much smaller than formal charges.", "by_the_cell's_charge": {"+1": {"guest": 1.21, "atom_that_it_replaces": 1.67, "nearest_neighbours": [{"element": "N", "count": 4, "mean_charge": -1.49, "in_the_perfect_crystal": -1.67}]}, "0": {"guest": 1.2, "atom_that_it_replaces": 1.67, "nearest_neighbours": [{"element": "N", "count": 4, "mean_charge": -1.56, "in_the_perfect_crystal": -1.67}]}, "−1": {"guest": 1.05, "atom_that_it_replaces": 1.67, "nearest_neighbours": [{"element": "N", "count": 4, "mean_charge": -1.64, "in_the_perfect_crystal": -1.67}]}}}, "second_code": {"method": "Our DFT code repeated the stable states in r²SCAN as single points on VASP's structures and spins, with its own PAW files and its own energies of the elements. It then searched each for a lower electronic state, with the spin free and the atoms held. The structures, the band edges, any change in a larger supercell and any hydrogen-like estimate are taken from the first calculation, so those aren't checked.", "levels_above_valence_band": {"(0/−1)": {"VASP_eV": 2.12, "dft_eV": 2.11, "difference_as_percent_of_the_gap": -0.2}}, "formation_energy_from_the_elements_in_mid_gap": {"VASP_eV": 2.89, "dft_eV": 2.86, "difference_as_percent": -1.1}, "search_by_charge": {"+1": "It found no state more than 0.05 eV lower.", "0": "It found no state more than 0.05 eV lower.", "−1": "It found no state more than 0.05 eV lower."}}}, "HSE06": {"method": {"name": "HSE06 supercell at one k-point, with the atoms relaxed from where r²SCAN left them after a search in PBEsol, and corrected for its size", "program": "Our DFT code, after the semilocal runs in VASP 6.6.1, with our own scripts for the search, the relaxations and the size correction", "known_error": "As it's run here, against 45 measured levels of 3d metals on a site (19 in Si or Ge), this method was 0.18 eV off on average, or 16% of the gap (101% at worst), where guessing mid-gap is 24% off. Any that it didn't find in the gap (7) count as at its edge. That missed our pass mark, since it often mistook the change from one guest to another. As it's run here, 30 levels of 3d metals were 0.18 eV from measured ones on average, or 21% of their mean depth. Any that it didn't find in the gap (5) count as at its edge. The tests of the method as it's run here weren't blind: the calculation, and our rules for which values count, were refined after results on those cases had been seen, though nothing was fitted to them."}, "values": {"host_band_gap_eV": 3.21, "stable_charges": [0, -1], "transition_levels": [{"charges": "0/-1", "above_valence_band_eV": 1.71, "below_conduction_band_eV": 1.5}], "capture_of_a_carrier": {"charge_before": -1, "captures": "hole", "zero_phonon_line_eV": 1.71, "relaxation_energy_eV": 0.5, "mean_phonon_energy_meV": 72, "huang_rhys_factor": 7.0, "classical_barrier_to_nonradiative_capture_eV": 0.72, "emission_peak_if_radiative_eV": 1.21, "emission_width_at_300_K_eV": 0.48}}}, "DD-RSH-CAM": {"method": {"name": "DD-RSH-CAM supercell at one k-point, with the atoms relaxed from where r²SCAN left them after a search in PBEsol, and corrected for its size", "program": "Our DFT code, after the semilocal runs in VASP 6.6.1, with our own scripts for the search, the relaxations and the size correction", "known_error": "As it's run here, against 42 measured levels of 3d metals on a site (19 in Si or Ge), this method was 0.23 eV off on average, or 19% of the gap (89% at worst), where guessing mid-gap is 24% off. Any that it didn't find in the gap (7) count as at its edge. That missed our pass mark, since it often mistook the change from one guest to another. It gave no value for 3 more. As it's run here, 27 levels of 3d metals were 0.44 eV from measured ones on average, or 51% of their mean depth. We count that as a miss. Any that it didn't find in the gap (7) count as at its edge. It gave no value for 3 more, which may be the harder ones. The tests of the method as it's run here weren't blind: the calculation, and our rules for which values count, were refined after results on those cases had been seen, though nothing was fitted to them."}, "values": {"stable_charges": null, "transition_levels": null}}}, "formation_energy_from_the_elements_in_mid_gap": {"about": "The guest comes from its element at 0 K, and any atom that it replaces returns to its own, so no compound limits their chemical potentials. The Fermi level is in the middle of HSE06's gap, and each method has its own lowest charge there. The elements have r²SCAN's structures and magnetic orders in each method, but for weak moments and moves worth under 0.05 eV, and any change that r²SCAN found in a larger supercell is added in each. Unless it's noted otherwise, the r²SCAN and rev-vdW-DF2 values are VASP's, shifted by our DFT code's difference from it on single points in r²SCAN. The HSE06 value comes from the same code and supercells as its levels, with no dispersion forces. The rev-vdW-DF2 value comes from single points in VASP on r²SCAN's structures and spins, at each charge within 0.5 eV of the lowest in r²SCAN. HSE06's and rev-vdW-DF2's formation energies haven't been checked against measurements. HSE06's value rests on elemental Ni, and a hybrid is poorly suited to a magnetic metal.", "r²SCAN": {"program": "VASP, shifted towards our DFT code", "charge": 0, "energy_eV": 2.86}, "HSE06": {"program": "our DFT code", "charge": 0, "energy_eV": 2.55, "by_charge_with_fermi_level_at_valence_band_top_eV": {"0": 2.55, "−1": 4.26}}, "rev-vdW-DF2": {"program": "VASP, shifted towards our DFT code", "charge": 0, "energy_eV": 3.16}, "agreement": {"on_the_sign": "they agree", "spread_eV": 0.61, "spread_as_percent_of_the_mean_size": 21}}, "explaining_quantities": {"about": "These are for the first supercell, and the charges that came out stable, except those whose energy is only an estimate. Each functional relaxes from the last one's structure, and stops once it's predicted to gain under 8 meV more (16 in r²SCAN, after its first step), so distances may be a few hundredths of an Å off its own minimum, or still the last one's. One k-point can split bonds that should be equal, by as much as 6% for a soft centre in a narrow gap, and so a splitting of that size doesn't show a real distortion. A guest's move off its site may be false too. Orbitals are Kohn–Sham ones at the supercell's one k-point, which misses the band edges, and count from that functional's own valence-band top with no correction for the cell's charge, so they aren't transition levels. The nearest atoms needn't all be bonded.", "host_band_edges_on_r²SCAN's_structure_with_the_mean_potentials_aligned": {"r²SCAN": {"valence_band_top_eV": 0.0, "conduction_band_bottom_eV": 2.33}, "HSE06": {"valence_band_top_eV": -0.56, "conduction_band_bottom_eV": 2.65}}, "host_static_permittivity_in_r²SCAN_principal_values": [9.6, 9.6, 10.6], "r²SCAN": {"moments_and_shares": "within VASP's atomic spheres", "nearest_atoms_of_the_replaced_atom_Å": {"N": [1.95, 1.95, 1.95, 1.95]}, "by_charge": {"+1": {"is_settled": false, "nearest_atoms_Å": {"N": [1.9, 1.91, 1.91, 1.92]}, "guest_off_its_site_Å": 0.01, "largest_move_of_a_host_atom_Å": 0.05, "the_cell's_moment_μB": 2, "moment_on_the_guest_μB": 1.48, "highest_filled_orbital": {"eV": -0.1, "percent_on_the_guest": 15}, "lowest_empty_orbital": {"eV": 0.1, "percent_on_the_guest": 21}}, "0": {"nearest_atoms_Å": {"N": [1.94, 1.94, 1.94, 1.95]}, "guest_off_its_site_Å": 0.01, "largest_move_of_a_host_atom_Å": 0.02, "the_cell's_moment_μB": 3, "moment_on_the_guest_μB": 1.77, "highest_filled_orbital": {"eV": 0.06, "percent_on_the_guest": 17}, "lowest_empty_orbital": {"eV": 1.51, "percent_on_the_guest": 68}}, "-1": {"nearest_atoms_Å": {"N": [1.99, 1.99, 2.0, 2.0]}, "guest_off_its_site_Å": 0.07, "largest_move_of_a_host_atom_Å": 0.09, "the_cell's_moment_μB": 2, "moment_on_the_guest_μB": 1.56, "highest_filled_orbital": {"eV": 1.36, "percent_on_the_guest": 68}, "lowest_empty_orbital": {"eV": 2.92, "percent_on_the_guest": 81}}}}, "HSE06": {"moments_and_shares": "Hirshfeld's and Voronoi's, in our DFT code", "nearest_atoms_of_the_replaced_atom_Å": {"N": [1.95, 1.95, 1.95, 1.95]}, "by_charge": {"0": {"no_atom_moved_in_this_functional": true, "nearest_atoms_Å": {"N": [1.94, 1.94, 1.94, 1.95]}, "guest_off_its_site_Å": 0.01, "largest_move_of_a_host_atom_Å": 0.02, "the_cell's_moment_μB": 3, "moment_on_the_guest_μB": 1.97, "highest_filled_orbital": {"eV": -0.12, "percent_on_the_guest": 4}, "lowest_empty_orbital": {"eV": 2.62, "percent_on_the_guest": 58}}, "-1": {"nearest_atoms_Å": {"N": [2.0, 2.0, 2.01, 2.02]}, "guest_off_its_site_Å": 0.06, "largest_move_of_a_host_atom_Å": 0.1, "the_cell's_moment_μB": 2, "moment_on_the_guest_μB": 1.69, "highest_filled_orbital": {"eV": 0.68, "percent_on_the_guest": 41}, "lowest_empty_orbital": {"eV": 4.3, "percent_on_the_guest": 12}}}}, "DD-RSH-CAM": {"moments_and_shares": "Hirshfeld's and Voronoi's, in our DFT code", "nearest_atoms_of_the_replaced_atom_Å": {"N": [1.95, 1.95, 1.95, 1.95]}, "by_charge": {"+1": {"is_settled": false, "nearest_atoms_Å": {"N": [1.92, 1.92, 1.93, 1.93]}, "guest_off_its_site_Å": 0.0, "largest_move_of_a_host_atom_Å": 0.03, "the_cell's_moment_μB": 2, "moment_on_the_guest_μB": 2.26, "highest_filled_orbital": {"eV": -0.23, "percent_on_the_guest": 1}, "lowest_empty_orbital": {"eV": 0.64, "percent_on_the_guest": 2}}, "0": {"is_settled": false, "nearest_atoms_Å": {"N": [1.93, 1.93, 1.93, 1.94]}, "guest_off_its_site_Å": 0.01, "largest_move_of_a_host_atom_Å": 0.02, "the_cell's_moment_μB": 3, "moment_on_the_guest_μB": 2.27, "highest_filled_orbital": {"eV": -0.18, "percent_on_the_guest": 1}, "lowest_empty_orbital": {"eV": 3.96, "percent_on_the_guest": 64}}, "-1": {"is_settled": false, "nearest_atoms_Å": {"N": [2.02, 2.02, 2.02, 2.04]}, "guest_off_its_site_Å": 0.05, "largest_move_of_a_host_atom_Å": 0.1, "the_cell's_moment_μB": 2, "moment_on_the_guest_μB": 1.83, "highest_filled_orbital": {"eV": 0.2, "percent_on_the_guest": 18}, "lowest_empty_orbital": {"eV": 4.86, "percent_on_the_guest": 1}}}}}, "structure": {"host": {"relaxed_in": "r²SCAN", "relaxed_by": "our DFT code", "cell": {"a": 3.184, "c": 5.184}, "sites": [["Ga", "2b", "1/3", "2/3", 0], ["N", "2b", "1/3", "2/3", 0.3768]], "starting_structure": "a calculated one from the Materials Project"}, "defect_in_r²SCAN": {"supercell_vectors_Å": [[9.552, 0.0, 0.0], [4.776, 8.272, 0.0], [0.0, 0.0, 10.369]], "the_16_nearest_atoms_from_the_guest_by_charge_Å": {"+1, not settled": [["N", -1.55, -0.9, -0.63], ["N", 1.56, -0.92, -0.62], ["N", -0.01, 1.81, -0.62], ["N", 0.01, 0.0, 1.92], ["Ga", -0.01, 1.82, -2.59], ["Ga", 1.57, -0.92, -2.59], ["Ga", -3.18, 0.03, 0.02], ["Ga", -1.57, -2.77, 0.02], ["Ga", -0.01, 1.85, 2.59], ["Ga", 1.6, -0.93, 2.59], ["Ga", 1.6, 2.75, 0.02], ["Ga", -1.6, -0.92, 2.59], ["Ga", 3.19, 0.02, 0.03], ["Ga", -1.59, -0.92, -2.61], ["Ga", -1.6, 2.76, 0.02], ["Ga", 1.59, -2.77, 0.02]], "0": [["N", -1.59, -0.92, -0.63], ["N", 1.59, -0.91, -0.63], ["N", 0.01, 1.84, -0.63], ["N", 0.0, 0.0, 1.95], ["Ga", 0.0, 1.83, -2.58], ["Ga", 1.59, -0.92, -2.58], ["Ga", -1.58, -0.92, -2.58], ["Ga", 0.0, 1.84, 2.59], ["Ga", -1.59, -0.92, 2.59], ["Ga", -3.18, 0.01, 0.02], ["Ga", 1.59, -0.92, 2.59], ["Ga", -1.58, -2.76, 0.02], ["Ga", -1.59, 2.76, 0.01], ["Ga", 1.59, -2.75, 0.01], ["Ga", 3.19, 0.01, 0.02], ["Ga", 1.6, 2.75, 0.01]], "-1": [["N", 1.6, -1.0, -0.63], ["N", -0.08, 1.89, -0.61], ["N", -1.66, -0.94, -0.61], ["N", -0.07, -0.03, 2.0], ["Ga", 1.53, -0.95, -2.54], ["Ga", 3.12, -0.04, 0.03], ["Ga", -0.07, 1.82, -2.54], ["Ga", 1.51, 2.74, 0.03], ["Ga", 1.51, -0.94, 2.61], ["Ga", -0.07, 1.79, 2.61], ["Ga", -1.65, -0.94, -2.53], ["Ga", 1.53, -2.78, 0.03], ["Ga", -1.65, 2.74, 0.03], ["N", -0.06, -0.02, -3.2], ["Ga", -1.64, -2.75, 0.03], ["Ga", -3.21, -0.02, 0.03]]}}}, "notes": {"on all the methods": ["Charges from +3 to −3 were calculated, in a supercell of 72 atoms whose images lie 9.6 Å apart. There, at one mean-value k-point, away from Γ, VASP relaxed 53 defect structures with PBEsol, and then, with r²SCAN, the best at each charge that the defect held. A relaxation stops, often at its first step in the second functional, once it is predicted to gain under 4 meV more in the first or 8 meV in the second (16 after its first step), and that gain is counted. One that runs out of steps may have up to 50 meV left. The size correction (after Kumagai and Oba) uses a static permittivity of 9.6 to 10.6 by axis. Of the structures in PBEsol, 12 began from random distortions, at charges of +1, 0 and −1. Where PBEsol left other forms near the best there, the lowest few were relaxed in r²SCAN too. Last, two in PBEsol began from the best structure of a nearby charge. That stage found no clearly lower state that is counted.", "With r²SCAN, VASP also ran the states that are stable or nearly so in a larger supercell, of 140 atoms whose images lie 12.2 Å apart, but at a charge of +1, a carrier that was held in the first cell didn't stay localised there by our test, which can be too strict. So they all keep the first cell's energies, of which that state's is less sure than usual.", "Every value leaves out spin–orbit coupling, which in r²SCAN hardly changes the host's gap.", "The host was relaxed with its symmetry kept. On a coarser k-mesh that both codes took, VASP's gap with the supercell's PAW files differs from our DFT code's in HSE06 by −0.009 eV (−0.3%), and in DD-RSH-CAM by −0.003 eV (−0.1%).", "DD-RSH-CAM's share of exact exchange comes from the electronic permittivity in r²SCAN, and wasn't made self-consistent. Fitted to the screening in the random-phase approximation on r²SCAN's bands, its inverse range is 1.44 Å⁻¹.", "The search can still miss a lower structure. In 91 settled defects of a random sample, twelve further random starting structures at each charge that they held lowered the least energy at some Fermi level by over 0.1 eV in 11, in r²SCAN's first supercell. The median of those falls was 0.4 eV (17% of the gap), and the largest 1.9 eV. Counting unstable charges too, 27 of 424 states fell by over 0.1 eV. This record's values include no such further random structures.", "To scale any error here, 0.1 eV is 3.1% of this crystal's gap in HSE06. The tests and other runs of ours that the methods' notes cite mostly used earlier builds of the programs."], "on r²SCAN": ["Aligned by the mean electrostatic potential, HSE06's valence-band top lies 0.56 eV below r²SCAN's, and its conduction-band bottom 0.32 eV above r²SCAN's, whose gap is 2.33 eV with the supercell's settings. Unless it is said below, a deep level stays put while those edges move, so its depth changes by that edge's shift.", "It isn't clear whether one of its orbitals shifts with a band edge from r²SCAN to HSE06, which leaves its donor level (between 2.76 and 3.21 eV below the conduction-band bottom) unsettled.", "At a charge of −1, with two unpaired electrons and 84% of the atoms' spin on one Ni, it has 4 N at 1.99 Å, where Ga had 4 N at 1.95 Å. At a charge of 0, with three unpaired electrons and 66% of the atoms' spin on one Ni, it has 4 N at 1.94 Å, where Ga had 4 N at 1.95 Å. At a charge of +1, with two unpaired electrons and 67% of the atoms' spin on one Ni, it has 4 N at 1.91 Å, where Ga had 4 N at 1.95 Å.", "Of that relaxation, 0.17 eV is the correction for the cell's size, mostly for the ions' polarisation beyond it. The motion and its forces are only those within the cell. By the forces that set off that motion, the phonons' mean energy is 68 meV, and so the Huang–Rhys factor is 5.8. That makes the band 0.39 eV wide at half its height in the cold, and 0.42 eV at 300 K. The two states' parabolas cross 1.9 eV up, which is the classical barrier to capture without light. Any error in HSE06's gap passes into these energies. Stiff modes rule the phonons' mean energy, so the Huang–Rhys factor is a lower bound. This isn't the light of a transition within Ni's own d or f shells, which wasn't calculated. In our tests of an earlier version of this method in GaN, emission peaks were 0.15 to 0.9 eV too low, or 4 to 26% of its gap.", "Where Ni has a partly filled d or f shell, its levels are less sure, since r²SCAN misplaces such a shell. At a charge of +3 a state with two unpaired electrons lay lowest in PBEsol, but had some of its charge in a band. So the one that was kept, with no unpaired electrons, may be an excited state, and that charge more stable than it seems.", "The energy at a charge of +1 turns on whether one of its orbitals shifts with a band edge from r²SCAN to HSE06, so neither that nor its levels are settled. Whether a charge more positive than 0 is stable isn't known, since that turns on an energy that this method can't give.", "These numbers aren't settled, and are only for information. With the Fermi level at the valence-band top, the formation energy came out at 3.39 eV at a charge of +3, 3.35 eV at +2 and 2.80 eV at +1. Counted from the valence-band top, the runs put the level (+1/0) at 0.45 eV.", "With the Fermi level at the valence-band top, the formation energy is 14.49 eV at a charge of −3. By these runs that charge is never stable, and in a larger cell the defect may not keep it.", "N₂ is taken as no richer than at 1000 K and 1 bar, and all else is at 0 K.", "HSE06 often makes so wide a gap too narrow, by a few tenths of an eV or, in the widest, by over 2 eV, so levels may lie further from one edge or both than is given, and one just inside the true gap may be missed. The edges' error also passes into the formation energies of charged states, and of those with a shallow or localised carrier.", "The chemical potentials rest on energies at 0 K in r²SCAN, by our DFT code, of the elements, the host and any competing phases, each relaxed within its symmetry and searched for lower magnetic states in small cells. Those phases were picked from lists of known and predicted crystals by earlier calculations and learned potentials' estimates, so one may have been missed. Unmeasured cells that seem to be only the host with a little of the guest weren't counted.", "Only the nearest neighbours are listed, so longer bonds may be left out."], "on HSE06": ["Our DFT code then relaxed the perfect cell and eight of the defect's structures in HSE06, on the same lattice. The perfect cell's atoms hardly moved. The valence-band top and the gap of 3.21 eV are HSE06's by our DFT code for the crystal's own cell, whose atoms were relaxed likewise, but on a k-mesh and with its symmetry kept. That hardly changed the gap.", "At each structure's end our DFT code searched for a lower electronic state, with the net spin free. The atoms were held in that search, so it can miss a state that is lower only once they have moved. For the states that count it found none more than 0.03 eV lower.", "As the Fermi level rises through the gap, the defect's charge goes from 0 to −1. (0/−1) lies 1.71 eV above the valence-band top and 1.50 eV below the conduction-band bottom. No positive state was found to be stable in the gap (though the crossing (+1/0) lies only 0.10 eV inside the valence band).", "Not all of that study's levels are settled.", "At a charge of −1, with two unpaired electrons and 84% of the atoms' spin on one Ni, it has 4 N at 2.01 Å, where Ga had 4 N at 1.95 Å. At a charge of 0, with three unpaired electrons and 65% of the atoms' spin on one Ni, it has 4 N at 1.94 Å, where Ga had 4 N at 1.95 Å.", "In HSE06 some of the charge is in a band at a charge of +2, so that state is left out.", "The defect's own relaxation in HSE06 gained 0.06 eV at +3, 0.01 eV at +1, 0.00 eV at 0, 0.02 eV at −1, 0.13 eV at −2 and 0.06 eV at −3.", "At a charge of −1 the defect can capture a hole from the valence-band top, which frees 1.71 eV. The atoms then move, by 1.1 amu^½ Å in mass-weighted distance, and give 0.50 eV to phonons, so the emission peaks at 1.21 eV. Of that relaxation, 0.17 eV is the correction for the cell's size, mostly for the ions' polarisation beyond it. The motion and its forces are only those within the cell. By the forces that set off that motion, the phonons' mean energy is 72 meV, and so the Huang–Rhys factor is 7.0. That makes the band 0.45 eV wide at half its height in the cold, and 0.48 eV at 300 K. The two states' parabolas cross 0.72 eV up, which is the classical barrier to capture without light. Any error in HSE06's gap passes into these energies. Stiff modes rule the phonons' mean energy, so the Huang–Rhys factor is a lower bound. This isn't the light of a transition within Ni's own d or f shells, which wasn't calculated. This hybrid's light, as it's calculated here, wasn't checked against measurement.", "Where Ni has a partly filled d or f shell, its levels are less sure, since its starting structures and spins come from semilocal functionals, and a hybrid too can misplace such a shell.", "HSE06 often makes so wide a gap too narrow, by a few tenths of an eV or, in the widest, by over 2 eV, so levels may lie further from one edge or both than is given, and one just inside the true gap may be missed.", "Only the nearest neighbours are listed, so longer bonds may be left out."], "on DD-RSH-CAM": ["Our DFT code then relaxed the perfect cell and eight of the defect's structures in DD-RSH-CAM, on the same lattice. The perfect cell's atoms hardly moved. The valence-band top and the gap of 3.63 eV are DD-RSH-CAM's by our DFT code for the crystal's own cell, whose atoms were relaxed likewise, but on a k-mesh and with its symmetry kept. That hardly changed the gap. DD-RSH-CAM's share of exact exchange falls from 100% at short range to 18% at long range, which is the inverse of the crystal's electronic permittivity, and is half way between at 0.3 Å.", "At each structure's end our DFT code searched for a lower electronic state, with the net spin free. The atoms were held in that search, so it can miss a state that is lower only once they have moved. At a charge of +3 it found a state 1.66 eV lower, with a net moment of 2.0 μB, which isn't counted, since a carrier is in a band or a wide orbital there, which gains too much by exchange with itself in so small a cell. At a charge of −2 it found a state 0.40 eV lower, with a net moment of 3.0 μB, which isn't counted, since a carrier is in a band or a wide orbital there, which gains too much by exchange with itself in so small a cell. At a charge of −3 it found a state 0.51 eV lower, with a net moment of 0.0 μB, which isn't counted, since a carrier is in a band or a wide orbital there, which gains too much by exchange with itself in so small a cell.", "Its levels in DD-RSH-CAM aren't settled, since at a charge of +1 a carrier has a wide orbital, which in so small a cell gains up to 0.4 eV too much by exchange with itself.", "That puts (+1/0) 2.76 eV and (0/−1) 1.09 eV below HSE06's conduction-band bottom. Not all of that study's levels are settled.", "These further numbers aren't settled. By DD-RSH-CAM's own states, at +3, +2, +1, 0, −1, −2 and −3, (+1/0) lies 0.07 eV above the valence-band top, and (0/−1) lies 1.71 eV above the valence-band top. The energy of so spread a hole depends on the cell. At its one k-point, the perfect crystal's highest filled level lies 0.19 eV below the valence-band top, and the hole gains up to 0.35 eV by exchange with itself."]}, "run_times": ["HSE06 single point, with a search for lower states, in our DFT code (72 atoms): 183 s on 8 vCPUs (AMD EPYC).", "HSE06 relaxation, with a search for lower states, in our DFT code (72 atoms): 93 s on 8 vCPUs (AMD EPYC).", "HSE06 band edges of the host in our DFT code (4 atoms): 6 s on 16 vCPUs (AMD EPYC).", "HSE06 relaxation of the host's own cell in our DFT code (4 atoms): 14 s on 8 vCPUs (Intel Xeon).", "HSE06 band edges of the host in our DFT code (4 atoms): 13 s on 8 vCPUs (AMD EPYC).", "HSE06 relaxation, with a search for lower states, in our DFT code, 8 runs (72 atoms): 18 to 48 s each on one H200.", "DD-RSH-CAM single point, with a search for lower states, in our DFT code (72 atoms): 326 s on 8 vCPUs (AMD EPYC).", "DD-RSH-CAM relaxation, with a search for lower states, in our DFT code (72 atoms): 157 s on 8 vCPUs (AMD EPYC).", "DD-RSH-CAM band edges of the host in our DFT code (4 atoms): 7 s on 16 vCPUs (AMD EPYC).", "DD-RSH-CAM relaxation of the host's own cell in our DFT code (4 atoms): 15 s on 8 vCPUs (AMD EPYC).", "DD-RSH-CAM band edges of the host in our DFT code (4 atoms): 21 s on 8 vCPUs (Intel Xeon).", "DD-RSH-CAM relaxation, with a search for lower states, in our DFT code, 8 runs (72 atoms): 37 to 176 s each on one H200.", "HSE06 single point, with a search for lower states, in our DFT code (72 atoms): 18 s on one H200.", "HSE06 single point of a reference in our DFT code, 2 runs (1 to 4 atoms): 38 to 205 s each on 8 vCPUs (AMD EPYC, Intel Xeon).", "r²SCAN single point, with a search for lower states, in our DFT code, 4 runs (72 atoms): 39 to 151 s each on 8 vCPUs (AMD EPYC, Intel Xeon).", "r²SCAN single point of a reference in our DFT code, 2 runs (1 to 4 atoms): 4 to 12 s each on 8 vCPUs (AMD EPYC, Intel Xeon)."]}